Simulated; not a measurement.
{"formula": "PdGe4", "space_group": "Ccce", "property": "relaxed structure and formation energy", "method": {"name": "r²SCAN", "program": "dft", "known_error": "On alloys and other crystals with few anions or none in our tests, it missed measured formation enthalpies by 0.05 eV per atom and volumes by 1.5% on average. Its competing phases and elements may have used any of our builds. Put on one zero, their energies agreed within 0.13 meV per atom in nine of ten, but about one magnetic run in fifty ended in another state."}, "notes": ["A learned potential took the relaxation's first steps, and DFT finished it. No distortion of lower symmetry was looked for, except any that an order of spins or orbitals brings, so the crystal may be unstable against one.", "The hull is built from a list of measured and predicted phases of these elements, in the same method. Most of those were relaxed by a learned potential and then loosely by DFT, which in a few left the potential's cell as it was.", "In our tests the cohesive energies of 22 transition metals missed by 0.4 eV per atom on average, and a compound carries its elements' errors in proportion.", "The states at the Fermi level are averaged over about 0.1 eV.", "The formation energy is relative to fcc Pd (ferromagnetic in r²SCAN, unlike the real metal; the moments lower that metal by about 10 meV per Pd atom) and diamond Ge.", "Our list of phases has no other structure of this formula, so none was compared."], "structure": {"origin_choice": 2, "cell": {"a": 5.908, "b": 10.507, "c": 5.756}, "sites": [["Pd", "4a", 0, 0.25, 0.25], ["Ge", "16i", 0.1678, 0.1155, 0.5937]], "relaxed_in": "r²SCAN", "before_relaxation": {"source": "a calculated one from the Alexandria database", "space_group": "Ccce", "origin_choice": 2, "cell": {"a": 5.877, "b": 10.702, "c": 5.843}, "sites": [["Pd", "4a", 0, 0.25, 0.25], ["Ge", "16i", 0.1664, 0.1149, 0.5869]]}}, "values": {"formation_energy_eV_per_atom": 0.074, "energy_above_hull_meV_per_atom": 242, "cohesive_energy_eV_per_atom": 3.85, "band_gap_eV": 0.0, "states_at_fermi_level_per_eV_per_atom": 0.28, "unenhanced_sommerfeld_coefficient_mJ_per_K2_per_mol_of_atoms": 0.66, "density_g_per_cm3": 7.38, "volume_Å3_per_atom": 17.86, "magnetic_order": "none", "dimensions_of_bonding": 3, "is_polar": false, "nearest_neighbours_Å": {"Pd–Ge": 2.58}, "neighbours": {"Pd": "8 Ge (4 at 2.58 and 4 at 2.63 Å) [square antiprism]", "Ge": "2 Pd at 2.58 and 2.63 Å and 4 Ge (1 at 2.61, 1 at 2.68 and 2 at 3.04 Å)"}, "lowest_mixture_of_other_formulas": [{"formula": "Ge", "share_of_atoms": 0.6}, {"formula": "PdGe", "space_group": "Pnma", "share_of_atoms": 0.4, "formation_energy_eV_per_atom": -0.418, "structure_is_from": "the Materials Project"}], "energy_above_that_mixture_meV_per_atom": 242}, "notes_on_the_results": {"notes": ["The relaxed crystal is itself among the listed phases, one built by analogy.", "No moments survive from a start with parallel spins.", "Its electrons could fill whole bands, but these overlap the next by at least 1.04 eV."]}, "run_times": {"relaxation_and_ground_state": ["The learned potential PET-MAD, first guess at the structure, which DFT may not use (10 atoms): 16 s on 4 vCPUs (AMD EPYC).", "r²SCAN single point, 4 runs (10 atoms): from 13 s (180 k-points, light settings) to 37 s (560 k-points) on 4 vCPUs (Intel Xeon), summing to 90 s.", "r²SCAN relaxation, 2 runs (10 atoms): 10 s (240 k-points, 5 steps) and 17 s (560 k-points, 6 steps) on 16 vCPUs.", "r²SCAN single point with band energies (10 atoms, 256 k-points, bands at 207 k-points): 21 s on 16 vCPUs (Intel Xeon).", "Together these used 20 vCPU-minutes."]}}